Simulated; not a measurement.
{"formula": "Tl4SrBr6", "space_group": "R-3c", "property": "Bader charges", "method": {"name": "r²SCAN+rVV10, with Bader's analysis of the density", "program": "our DFT code", "known_error": "In our tests on over 100 crystals, our DFT code's and VASP's mean charges of an element differed by 0.01 e in the median, and by about 0.3 e at most, in perchlorates, where our DFT code's match a calculation with all the electrons."}, "notes": ["A Bader charge is not an oxidation state: in a salt it's usually smaller, and in an alloy it also counts how the atoms share the space.", "Our own script averages the atoms' charges, and gives any maximum of the density on a bond between two like atoms of a non-metal or metalloid to those atoms.", "The values leave out spin–orbit coupling.", "The remaining notes are on the crystal's structure and ground state.", "Without spin–orbit coupling, the gap in r²SCAN+rVV10 of a halide of Tl or Pb is typically about 10% too narrow.", "With spin–orbit coupling a gap in r²SCAN+rVV10 is usually too narrow, so it needn't be nearer the real one than the gap without."], "structure": {"cell": {"a": 12.897, "c": 15.873}, "sites": [["Tl", "6a", 0, 0, 0.25], ["Tl", "18e", 0.3795, 0, 0.25], ["Sr", "6b", 0, 0, 0], ["Br", "36f", 0.0352, 0.2041, 0.3904]], "relaxed_in": "r²SCAN+rVV10", "starting_structure": "a calculated one from the Alexandria database"}, "values": {"mean_charges_e": {"Tl": 0.69, "Sr": 1.55, "Br": -0.72}, "mean_basin_volumes_Å3": {"Tl": 32.8, "Sr": 18.2, "Br": 38.1}}, "ground_state": {"method": "r²SCAN+rVV10", "program": "our DFT code", "energy_above_hull_meV_per_atom": 47, "magnetic_order": "none"}, "run_times": {"this_property": ["Our DFT code, r²SCAN+rVV10 single point with Bader charges (22 atoms, 54 k-points): 22 s on 16 vCPUs (Intel Xeon)."]}}